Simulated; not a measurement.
{"formula": "BN", "space_group": "F-43m", "property": "a dopant's or impurity's charge states, levels and formation energy", "of": {"defect": "Mg on B's site"}, "series": ["Guests on B's site in BN (F-43m)", "Mg on B's site in different crystals"], "results": {"r²SCAN": {"method": {"name": "r²SCAN supercell at one k-point, searched from several starting structures in PBEsol, corrected for its size, and set against HSE06's band edges", "program": "VASP 6.6.1 for the supercells and the alignment of the band edges, and our DFT code for the host's permittivities, gap in HSE06 and competing phases, with our own scripts for the search, the relaxations and the size correction", "known_error": "As it's run here, 23 levels of single acceptors were 0.20 eV from measured ones on average, or 48% of their mean depth, and mostly too deep. It gave no value for 1 more, which may be the harder ones. The tests of the method as it's run here weren't blind: the calculation, and our rules for which values count, were refined after results on those cases had been seen, though nothing was fitted to them. With earlier builds and no larger supercell, a blind test missed our pass mark on 15 acceptors, whose depths were 0.20 eV from measured ones on average (75% of the mean depth), and mostly too large. Localised holes have come out as much as 0.8 eV too deep, which for Zn in Ga₂O₃ was 108% of the measured depth. Formation energies were checked only for 8 interstitial 3d metals in Si, and were 0.43 eV (16%) from measured ones on average, and mostly too low.", "formation_energies": "They are VASP's, all lowered by 0.06 eV, which is our DFT code's difference from it on single points at a charge of −1, each with its own elements. That is because VASP's PAW files here are lighter."}, "values": {"host_band_gap_in_HSE06_eV": 5.79, "stable_charges": [1, 0, -1], "transition_levels": [{"charges": "+1/0", "above_valence_band_eV": null, "below_conduction_band_eV": null}, {"charges": "0/-1", "rests_on": "the carrier's orbital in the distorted cell without it, which avoids self-interaction", "above_valence_band_eV": 1.3, "below_conduction_band_eV": 4.49, "kind": "hole localised at the defect"}], "formation_energy_with_fermi_level_at_valence_band_top_eV": {"+1": 5.53, "0": 6.07, "-1": 7.37}, "formation_energy_with_fermi_level_in_mid_gap_eV": 4.47, "growth_for_these_energies": {"favours_the_defect": "most", "chemical_potentials_from_elements_at_0_K_eV": {"Mg": -0.85, "B": -1.6}, "in_equilibrium_with": ["N₂ gas at 1000 K and 1 bar", "solid Mg₃N₂ from the Materials Project"]}, "unpaired_electrons": {"+1": 2, "0": 1, "-1": 0}}, "bader_charges": {"method": "Bader's partition of r²SCAN's density in our DFT code, on VASP's structures and spins, in units of e. They are usually much smaller than formal charges.", "by_the_cell's_charge": {"+1": {"guest": 1.67, "atom_that_it_replaces": 2.26, "nearest_neighbours": [{"element": "N", "count": 4, "mean_charge": -2.16, "in_the_perfect_crystal": -2.26}]}, "−1": {"guest": 1.67, "atom_that_it_replaces": 2.26, "nearest_neighbours": [{"element": "N", "count": 4, "mean_charge": -2.34, "in_the_perfect_crystal": -2.26}]}}}, "second_code": {"method": "Our DFT code repeated the stable states in r²SCAN as single points on VASP's structures and spins, with its own PAW files and its own energies of the elements. It then searched each for a lower electronic state, with the spin free and the atoms held. The structures, the band edges, any change in a larger supercell and any hydrogen-like estimate are taken from the first calculation, so those aren't checked. For a localised carrier only the closed shell at its structure was repeated, since its energy is taken from that.", "levels_above_valence_band": {"(0/−1)": {"VASP_eV": 1.3, "dft_eV": 1.28, "difference_as_percent_of_the_gap": -0.3}}, "formation_energy_from_the_elements_in_mid_gap": {"VASP_eV": 5.29, "dft_eV": 5.23, "difference_as_percent": -1.2}, "search_by_charge": {"+1": "It found no state more than 0.05 eV lower.", "−1": "It found no state more than 0.05 eV lower."}}}, "HSE06": {"method": {"name": "HSE06 supercell at one k-point, with the atoms relaxed from where r²SCAN left them after a search in PBEsol, and corrected for its size", "program": "Our DFT code, after the semilocal runs in VASP 6.6.1, with our own scripts for the search, the relaxations and the size correction", "known_error": "As it's run here, 22 levels of single acceptors were 0.12 eV from measured ones on average, or 29% of their mean depth. It gave no value for 2 more, which may be the harder ones. The tests of the method as it's run here weren't blind: the calculation, and our rules for which values count, were refined after results on those cases had been seen, though nothing was fitted to them. It usually binds a localised hole less deeply than the study in r²SCAN does."}, "values": {"host_band_gap_eV": 5.79, "stable_charges": [1, 0, -1], "transition_levels": [{"charges": "+1/0", "above_valence_band_eV": 0.13, "below_conduction_band_eV": 5.66}, {"charges": "0/-1", "above_valence_band_eV": 0.82, "below_conduction_band_eV": 4.97}], "capture_of_a_carrier": {"charge_before": 0, "captures": "electron", "zero_phonon_line_eV": 4.97, "relaxation_energy_eV": 0.43, "mean_phonon_energy_meV": 138, "huang_rhys_factor": 3.1, "classical_barrier_to_nonradiative_capture_eV": 12.09, "emission_peak_if_radiative_eV": 4.54, "emission_width_at_300_K_eV": 0.57}}}, "DD-RSH-CAM": {"method": {"name": "DD-RSH-CAM supercell at one k-point, with the atoms relaxed from where r²SCAN left them after a search in PBEsol, and corrected for its size", "program": "Our DFT code, after the semilocal runs in VASP 6.6.1, with our own scripts for the search, the relaxations and the size correction", "known_error": "As it's run here, 20 levels of single acceptors were 0.53 eV from measured ones on average, or 122% of their mean depth, and mostly too deep. We count that as a miss. It gave no value for 4 more, which may be the harder ones. The tests of the method as it's run here weren't blind: the calculation, and our rules for which values count, were refined after results on those cases had been seen, though nothing was fitted to them. Localised holes have come out over 1 eV too deep, which for Li in MgO is over 150% of the measured depth."}, "values": {"host_band_gap_eV": 6.54, "stable_charges": [1, 0, -1], "transition_levels": [{"charges": "+1/0", "above_valence_band_eV": 0.48, "below_conduction_band_eV": 6.06}, {"charges": "0/-1", "above_valence_band_eV": 1.21, "below_conduction_band_eV": 5.33}], "capture_of_a_carrier": {"charge_before": 0, "captures": "electron", "zero_phonon_line_eV": 5.33, "relaxation_energy_eV": 0.54, "mean_phonon_energy_meV": 137, "huang_rhys_factor": 3.9, "classical_barrier_to_nonradiative_capture_eV": 10.68, "emission_peak_if_radiative_eV": 4.79, "emission_width_at_300_K_eV": 0.64}}}}, "agreement": "The functionals r²SCAN, HSE06 and DD-RSH-CAM agree that this defect can turn positive (a donor level) or negative (an acceptor level), and that it is stable at a charge of +1, 0 and −1. A level counts here however deep it is, and needn't dope the crystal. Of the levels that can be compared, (0/−1) differs most: r²SCAN, HSE06 and DD-RSH-CAM put it 22%, 14% and 19% of the way up their gaps, and differ by 8% of the gap. Levels that aren't settled in r²SCAN are left out of this comparison, and may differ more. These results aren't independent: the hybrids start from r²SCAN's structures and spins, or from each other's, and try no other charge, and r²SCAN takes HSE06's band edges.", "formation_energy_from_the_elements_in_mid_gap": {"about": "The guest comes from its element at 0 K, and any atom that it replaces returns to its own, so no compound limits their chemical potentials. The Fermi level is in the middle of HSE06's gap, and each method has its own lowest charge there. The elements have r²SCAN's structures and magnetic orders in each method, but for weak moments and moves worth under 0.05 eV, and any change that r²SCAN found in a larger supercell is added in each. Unless it's noted otherwise, the r²SCAN and rev-vdW-DF2 values are VASP's, shifted by our DFT code's difference from it on single points in r²SCAN. The HSE06 value comes from the same code and supercells as its levels, with no dispersion forces. The rev-vdW-DF2 value comes from single points in VASP on r²SCAN's structures and spins, at each charge within 0.5 eV of the lowest in r²SCAN. HSE06's and rev-vdW-DF2's formation energies haven't been checked against measurements.", "r²SCAN": {"program": "VASP, shifted towards our DFT code", "charge": -1, "energy_eV": 5.23}, "HSE06": {"program": "our DFT code", "charge": -1, "energy_eV": 5.28, "by_charge_with_fermi_level_at_valence_band_top_eV": {"+1": 7.23, "0": 7.35, "−1": 8.18}}, "rev-vdW-DF2": {"program": "VASP, shifted towards our DFT code", "charge": -1, "energy_eV": 5.33}, "agreement": {"on_the_sign": "they agree", "spread_eV": 0.1, "spread_as_percent_of_the_mean_size": 2}}, "explaining_quantities": {"about": "These are for the first supercell, and the charges that came out stable, except those whose energy is only an estimate. Each functional relaxes from the last one's structure, and stops once it's predicted to gain under 8 meV more (16 in r²SCAN, after its first step), so distances may be a few hundredths of an Å off its own minimum, or still the last one's. One k-point can split bonds that should be equal, by as much as 6% for a soft centre in a narrow gap, and so a splitting of that size doesn't show a real distortion. A guest's move off its site may be false too. Orbitals are Kohn–Sham ones at the supercell's one k-point, which misses the band edges, and count from that functional's own valence-band top with no correction for the cell's charge, so they aren't transition levels. The nearest atoms needn't all be bonded.", "host_band_edges_on_r²SCAN's_structure_with_the_mean_potentials_aligned": {"r²SCAN": {"valence_band_top_eV": 0.0, "conduction_band_bottom_eV": 4.98}, "HSE06": {"valence_band_top_eV": -0.7, "conduction_band_bottom_eV": 5.09}}, "host_static_permittivity_in_r²SCAN_principal_values": [6.9, 6.9, 6.9], "r²SCAN": {"moments_and_shares": "within VASP's atomic spheres", "nearest_atoms_of_the_replaced_atom_Å": {"N": [1.56, 1.56, 1.56, 1.56]}, "by_charge": {"+1": {"no_atom_moved_in_this_functional": true, "nearest_atoms_Å": {"N": [1.84, 1.84, 1.84, 1.84]}, "guest_off_its_site_Å": 0.01, "largest_move_of_a_host_atom_Å": 0.29, "the_cell's_moment_μB": 2, "moment_on_the_guest_μB": 0.05, "highest_filled_orbital": {"eV": -0.13, "percent_on_the_guest": 0}, "lowest_empty_orbital": {"eV": 0.08, "percent_on_the_guest": 5}}, "0": {"nearest_atoms_Å": {"N": [1.82, 1.82, 1.82, 1.85]}, "guest_off_its_site_Å": 0.03, "largest_move_of_a_host_atom_Å": 0.31, "percent_of_the_trapped_carrier_on_the_guest": 6}, "-1": {"nearest_atoms_Å": {"N": [1.8, 1.8, 1.81, 1.81]}, "guest_off_its_site_Å": 0.0, "largest_move_of_a_host_atom_Å": 0.24, "the_cell's_moment_μB": 0, "highest_filled_orbital": {"eV": 0.35, "percent_on_the_guest": 4}, "lowest_empty_orbital": {"eV": 5.79, "percent_on_the_guest": 1}}}}, "HSE06": {"moments_and_shares": "Hirshfeld's and Voronoi's, in our DFT code", "nearest_atoms_of_the_replaced_atom_Å": {"N": [1.56, 1.56, 1.56, 1.56]}, "by_charge": {"+1": {"nearest_atoms_Å": {"N": [1.83, 1.83, 1.85, 1.85]}, "guest_off_its_site_Å": 0.02, "largest_move_of_a_host_atom_Å": 0.31, "the_cell's_moment_μB": 2, "moment_on_the_guest_μB": 0.07, "highest_filled_orbital": {"eV": -0.21, "percent_on_the_guest": 0}, "lowest_empty_orbital": {"eV": 0.6, "percent_on_the_guest": 5}}, "0": {"no_atom_moved_in_this_functional": true, "nearest_atoms_Å": {"N": [1.82, 1.82, 1.82, 1.85]}, "guest_off_its_site_Å": 0.03, "largest_move_of_a_host_atom_Å": 0.31, "the_cell's_moment_μB": 1, "moment_on_the_guest_μB": 0.03, "highest_filled_orbital": {"eV": 0.15, "percent_on_the_guest": 4}, "lowest_empty_orbital": {"eV": 0.92, "percent_on_the_guest": 4}}, "-1": {"nearest_atoms_Å": {"N": [1.81, 1.81, 1.82, 1.82]}, "guest_off_its_site_Å": 0.0, "largest_move_of_a_host_atom_Å": 0.25, "the_cell's_moment_μB": 0, "highest_filled_orbital": {"eV": 0.32, "percent_on_the_guest": 3}, "lowest_empty_orbital": {"eV": 6.64, "percent_on_the_guest": 1}}}}, "DD-RSH-CAM": {"moments_and_shares": "Hirshfeld's and Voronoi's, in our DFT code", "nearest_atoms_of_the_replaced_atom_Å": {"N": [1.56, 1.56, 1.56, 1.56]}, "by_charge": {"+1": {"nearest_atoms_Å": {"N": [1.83, 1.83, 1.85, 1.85]}, "guest_off_its_site_Å": 0.04, "largest_move_of_a_host_atom_Å": 0.31, "the_cell's_moment_μB": 2, "moment_on_the_guest_μB": 0.07, "highest_filled_orbital": {"eV": -0.25, "percent_on_the_guest": 0}, "lowest_empty_orbital": {"eV": 1.39, "percent_on_the_guest": 5}}, "0": {"nearest_atoms_Å": {"N": [1.81, 1.81, 1.81, 1.86]}, "guest_off_its_site_Å": 0.02, "largest_move_of_a_host_atom_Å": 0.33, "the_cell's_moment_μB": 1, "moment_on_the_guest_μB": 0.04, "highest_filled_orbital": {"eV": 0.09, "percent_on_the_guest": 4}, "lowest_empty_orbital": {"eV": 1.86, "percent_on_the_guest": 5}}, "-1": {"nearest_atoms_Å": {"N": [1.81, 1.81, 1.81, 1.81]}, "guest_off_its_site_Å": 0.0, "largest_move_of_a_host_atom_Å": 0.25, "the_cell's_moment_μB": 0, "highest_filled_orbital": {"eV": 0.27, "percent_on_the_guest": 3}, "lowest_empty_orbital": {"eV": 7.42, "percent_on_the_guest": 1}}}}}, "structure": {"host": {"relaxed_in": "r²SCAN", "relaxed_by": "our DFT code", "cell": {"a": 3.61}, "sites": [["B", "4a", 0, 0, 0], ["N", "4c", 0.25, 0.25, 0.25]], "starting_structure": "a measured one from the Crystallography Open Database"}, "defect_in_r²SCAN": {"supercell_vectors_Å": [[-7.219, 0.0, 7.219], [0.0, 7.219, 7.219], [-7.219, 7.219, 0.0]], "the_16_nearest_atoms_from_the_guest_by_charge_Å": {"+1": [["N", -1.06, 1.06, -1.06], ["N", 1.06, -1.06, -1.06], ["N", 1.07, 1.07, 1.06], ["N", -1.07, -1.07, 1.06], ["B", -1.83, -0.01, 1.82], ["B", 1.83, 0.01, 1.82], ["B", 0.01, 1.84, 1.82], ["B", -0.01, -1.84, 1.82], ["B", 1.83, 1.83, -0.01], ["B", -1.83, -1.83, -0.01], ["B", -1.83, 1.83, -0.03], ["B", 1.83, -1.83, -0.03], ["B", -1.83, 0.01, -1.84], ["B", 1.83, -0.01, -1.84], ["B", -0.02, 1.83, -1.84], ["B", 0.02, -1.83, -1.84]], "0": [["N", 1.03, -1.05, -1.06], ["N", -1.05, 1.03, -1.06], ["N", -1.06, -1.06, 1.04], ["N", 1.07, 1.07, 1.07], ["B", 1.82, 1.82, -0.03], ["B", 1.83, -0.02, 1.82], ["B", -0.02, 1.83, 1.83], ["B", 1.81, -1.85, -0.05], ["B", -1.85, 1.81, -0.05], ["B", -1.85, -0.04, 1.81], ["B", -0.04, -1.85, 1.81], ["B", 1.81, -0.05, -1.85], ["B", -0.05, 1.81, -1.85], ["B", -1.84, -1.84, 0.0], ["B", -1.84, 0.02, -1.84], ["B", 0.02, -1.84, -1.84]], "-1": [["N", 1.04, 1.04, 1.04], ["N", -1.04, -1.04, 1.04], ["N", 1.04, -1.04, -1.05], ["N", -1.04, 1.04, -1.05], ["B", -0.04, -1.82, 1.82], ["B", 0.04, 1.82, 1.82], ["B", 1.82, 0.04, 1.82], ["B", 1.82, -1.82, -0.04], ["B", 0.03, -1.82, -1.82], ["B", -1.82, -1.83, 0.03], ["B", -1.83, 1.82, -0.04], ["B", -1.83, -0.04, 1.82], ["B", -1.82, 0.04, -1.83], ["B", -0.03, 1.82, -1.83], ["B", 1.82, 1.83, 0.03], ["B", 1.83, -0.03, -1.83]]}}}, "notes": {"on all the methods": ["Charges from +3 to −1 were calculated, in a supercell of 128 atoms whose images lie 10.2 Å apart. There, at one mean-value k-point, away from Γ, VASP relaxed 36 defect structures with PBEsol, and then, with r²SCAN, the best at each charge that the defect held. A relaxation stops, often at its first step in the second functional, once it is predicted to gain under 4 meV more in the first or 8 meV in the second (16 after its first step), and that gain is counted. One that runs out of steps may have up to 50 meV left. The size correction (after Kumagai and Oba) uses a static permittivity of 6.9. Of the structures in PBEsol, 20 began from random distortions, at charges of +1, 0 and −1. Where PBEsol left other forms near the best there, the lowest few were relaxed in r²SCAN too. That stage found no clearly lower state that is counted.", "With r²SCAN, VASP also ran the states that are stable or nearly so in a larger supercell, of 280 atoms whose images lie 13.0 Å apart, but at a charge of +1, a carrier that was held in the first cell didn't stay localised there by our test, which can be too strict. So they all keep the first cell's energies, of which that state's is less sure than usual.", "Only the nearest neighbours are listed, so longer bonds may be left out.", "Every value leaves out spin–orbit coupling, which in r²SCAN hardly changes the host's gap.", "The host was relaxed with its symmetry kept. On a coarser k-mesh that both codes took, VASP's gap with the supercell's PAW files differs from our DFT code's in HSE06 by −0.008 eV (−0.1%), and in DD-RSH-CAM by −0.005 eV (−0.1%).", "DD-RSH-CAM's share of exact exchange comes from the electronic permittivity in r²SCAN, and wasn't made self-consistent. Fitted to the screening in the random-phase approximation on r²SCAN's bands, its inverse range is 1.65 Å⁻¹.", "The search can still miss a lower structure. In 91 settled defects of a random sample, twelve further random starting structures at each charge that they held lowered the least energy at some Fermi level by over 0.1 eV in 11, in r²SCAN's first supercell. The median of those falls was 0.4 eV (17% of the gap), and the largest 1.9 eV. Counting unstable charges too, 27 of 424 states fell by over 0.1 eV. This record's values include no such further random structures.", "To scale any error here, 0.1 eV is 1.7% of this crystal's gap in HSE06. The tests and other runs of ours that the methods' notes cite mostly used earlier builds of the programs."], "on r²SCAN": ["Aligned by the mean electrostatic potential, HSE06's valence-band top lies 0.70 eV below r²SCAN's, and its conduction-band bottom 0.11 eV above r²SCAN's, whose gap is 4.98 eV with the supercell's settings. Unless it is said below, a deep level stays put while those edges move, so its depth changes by that edge's shift.", "The level (+1/0) isn't settled, since if the localised hole comes out too deep, it comes out too near the valence band. The crossing (+1/−1) doesn't depend on that, and lies 0.92 eV above the valence-band top. At the level (0/−1) the hole is localised on a single N (one with 3 B and 1 Mg neighbours). Its energy is taken from the orbital that it empties, in the distorted cell with that orbital filled, since r²SCAN would spread it out, and moves with the valence-band top from r²SCAN to HSE06. In our tests holes that spread this far over their neighbours came out 0.2 to 0.3 eV too deep in a cell of the usual size.", "At a charge of −1, it has 4 N at 1.81 Å, where B had 4 N at 1.56 Å. At a charge of +1, with two unpaired electrons and 38% of the atoms' spin on four N, it has 4 N at 1.84 Å, where B had 4 N at 1.56 Å. At a charge of 0 the defect has the localised hole. 39% of its orbital is on one N, with 15% in all on two more N nearby. The first N's 3 bonds to B, of 1.50 Å, lengthen by 0.03 Å, and its bond to Mg, of 1.80 Å, lengthens by 0.05 Å.", "The following capture's numbers are only for information, and aren't settled, since the carrier is loosely trapped, and in an earlier test in GaN such a one's emission came out 0.8 eV too low, or 23% of its gap. At a charge of 0 the defect can capture an electron from the conduction-band bottom, which frees 4.49 eV. The atoms then move, by 0.4 amu^½ Å in mass-weighted distance, and give 0.45 eV to phonons, so the emission peaks at 4.05 eV. Of that relaxation, 0.17 eV is the correction for the cell's size, mostly for the ions' polarisation beyond it. The motion and its forces are only those within the cell. By the forces that set off that motion, the phonons' mean energy is 137 meV, and so the Huang–Rhys factor is 3.2. That makes the band 0.58 eV wide at half its height in the cold, and 0.59 eV at 300 K. The two states' parabolas cross 9.2 eV up, which is the classical barrier to capture without light. Any error in HSE06's gap passes into these energies.", "These numbers aren't settled, and are only for information. Counted from the valence-band top, the runs put the level (+1/0) at 0.55 eV.", "With the Fermi level at the valence-band top, the formation energy is 7.67 eV at a charge of +3. By these runs that charge is never stable, and in a larger cell the defect may not keep it.", "N₂ is taken as no richer than at 1000 K and 1 bar, and all else is at 0 K.", "The supercell's shape and volume were held, and the strain around this Mg reaches its images, so the formation energies may be too high or too low.", "HSE06 often makes so wide a gap too narrow, by a few tenths of an eV or, in the widest, by over 2 eV, so levels may lie further from one edge or both than is given, and one just inside the true gap may be missed. The edges' error also passes into the formation energies of charged states, and of those with a shallow or localised carrier.", "The chemical potentials rest on energies at 0 K in r²SCAN, by our DFT code, of the elements, the host and any competing phases, each relaxed within its symmetry and searched for lower magnetic states in small cells. Those phases were picked from lists of known and predicted crystals by earlier calculations and learned potentials' estimates, so one may have been missed. Unmeasured cells that seem to be only the host with a little of the guest weren't counted."], "on HSE06": ["Our DFT code then relaxed the perfect cell and five of the defect's structures in HSE06, on the same lattice. The perfect cell's atoms hardly moved. The valence-band top is the perfect cell's highest level, moved by HSE06's step from its k-point to the true top, and the gap of 5.8 eV is HSE06's by our DFT code.", "At each structure's end our DFT code searched for a lower electronic state, with the net spin free. The atoms were held in that search, so it can miss a state that is lower only once they have moved. At a charge of +3 it found a state 0.26 eV lower, with a net moment of 2.0 μB, which isn't counted, since a carrier is in a band or a wide orbital there, which gains too much by exchange with itself in so small a cell.", "As the Fermi level rises through the gap, the defect's charge goes from +1 to 0, then −1. (+1/0) lies 0.13 eV above the valence-band top and 5.66 eV below the conduction-band bottom. (0/−1) lies 0.82 eV above the valence-band top and 4.97 eV below the conduction-band bottom.", "Counting from the valence-band top, the study from r²SCAN's energies, in the same gap, has (+1/0) unsettled at 0.55 eV; (0/−1) at 1.30 eV. That study's energy at a charge of 0 isn't plain r²SCAN's, whose self-interaction tends to spread a carrier. The trapped hole's energy is taken from its orbital, as calculated in the same structure without that carrier.", "At a charge of −1, it has 4 N at 1.82 Å, where B had 4 N at 1.56 Å. At a charge of 0, with one unpaired electron and 36% of the atoms' spin on one N, it has 4 N at 1.82 to 1.85 Å, where B had 4 N at 1.56 Å. At a charge of +1, with two unpaired electrons and 34% of the atoms' spin on two N, it has 4 N at 1.83 to 1.85 Å, where B had 4 N at 1.56 Å.", "The defect's own relaxation in HSE06 gained 0.03 eV at +3, 0.04 eV at +1, 0.00 eV at 0 and 0.01 eV at −1. With self-interaction taken out, the study in r²SCAN traps a hole 1.30 eV from the valence-band top, at a charge of 0. Methods can differ by half an eV or more on such a carrier, even on one structure.", "At a charge of 0 the defect can capture an electron from the conduction-band bottom, which frees 4.97 eV. The atoms then move, by 0.4 amu^½ Å in mass-weighted distance, and give 0.43 eV to phonons, so the emission peaks at 4.54 eV. Of that relaxation, 0.16 eV is the correction for the cell's size, mostly for the ions' polarisation beyond it. The motion and its forces are only those within the cell. By the forces that set off that motion, the phonons' mean energy is 138 meV, and so the Huang–Rhys factor is 3.1. That makes the band 0.57 eV wide at half its height in the cold, and 0.57 eV at 300 K. The two states' parabolas cross 12.1 eV up, which is the classical barrier to capture without light. Any error in HSE06's gap passes into these energies. Stiff modes rule the phonons' mean energy, so the Huang–Rhys factor is a lower bound. This hybrid's light, as it's calculated here, wasn't checked against measurement.", "HSE06 often makes so wide a gap too narrow, by a few tenths of an eV or, in the widest, by over 2 eV, so levels may lie further from one edge or both than is given, and one just inside the true gap may be missed.", "The search can miss holes that are trapped on separate anions, and the hybrid was given a further start for them only where its notes say so, on one choice of atoms. So a state with several holes may lie lower than any here, by some tenths of an eV or more, which would move or add levels on the valence band's side."], "on DD-RSH-CAM": ["Our DFT code then relaxed the perfect cell and five of the defect's structures in DD-RSH-CAM, on the same lattice. The perfect cell's atoms hardly moved. The valence-band top is the perfect cell's highest level, moved by DD-RSH-CAM's step from its k-point to the true top, and the gap of 6.5 eV is DD-RSH-CAM's by our DFT code. DD-RSH-CAM's share of exact exchange falls from 100% at short range to 22% at long range, which is the inverse of the crystal's electronic permittivity, and is half way between at 0.3 Å.", "At each structure's end our DFT code searched for a lower electronic state, with the net spin free. The atoms were held in that search, so it can miss a state that is lower only once they have moved. At a charge of +3 it found a state 0.53 eV lower, with a net moment of 2.0 μB, which isn't counted, since a carrier is in a band or a wide orbital there, which gains too much by exchange with itself in so small a cell.", "As the Fermi level rises through the gap, the defect's charge goes from +1 to 0, then −1. (+1/0) lies 0.48 eV above the valence-band top and 6.06 eV below the conduction-band bottom. (0/−1) lies 1.21 eV above the valence-band top and 5.33 eV below the conduction-band bottom.", "Counting from the valence-band top, the study from r²SCAN's energies, in HSE06's gap of 5.8 eV, has (+1/0) unsettled at 0.55 eV; (0/−1) at 1.30 eV. That puts (0/−1) 4.49 eV below HSE06's conduction-band bottom. That study's energy at a charge of 0 isn't plain r²SCAN's, whose self-interaction tends to spread a carrier. The trapped hole's energy is taken from its orbital, as calculated in the same structure without that carrier.", "At a charge of −1, it has 4 N at 1.81 Å, where B had 4 N at 1.56 Å. At a charge of 0, with one unpaired electron and 46% of the atoms' spin on one N, it has 4 N at 1.81 to 1.86 Å, where B had 4 N at 1.56 Å. At a charge of +1, with two unpaired electrons and 42% of the atoms' spin on two N, it has 4 N at 1.84 Å, where B had 4 N at 1.56 Å.", "The defect's own relaxation in DD-RSH-CAM gained 0.05 eV at +3, 0.09 eV at +1, 0.07 eV at 0 and 0.01 eV at −1. With self-interaction taken out, the study in r²SCAN traps a hole 1.30 eV from the valence-band top, at a charge of 0. Methods can differ by half an eV or more on such a carrier, even on one structure.", "At a charge of 0 the defect can capture an electron from the conduction-band bottom, which frees 5.33 eV. The atoms then move, by 0.5 amu^½ Å in mass-weighted distance, and give 0.54 eV to phonons, so the emission peaks at 4.79 eV. Of that relaxation, 0.16 eV is the correction for the cell's size, mostly for the ions' polarisation beyond it. The motion and its forces are only those within the cell. By the forces that set off that motion, the phonons' mean energy is 137 meV, and so the Huang–Rhys factor is 3.9. That makes the band 0.64 eV wide at half its height in the cold, and 0.64 eV at 300 K. The two states' parabolas cross 10.7 eV up, which is the classical barrier to capture without light. Any error in DD-RSH-CAM's gap passes into these energies. Stiff modes rule the phonons' mean energy, so the Huang–Rhys factor is a lower bound. This hybrid's light, as it's calculated here, wasn't checked against measurement.", "The search can miss holes that are trapped on separate anions, and the hybrid was given a further start for them only where its notes say so, on one choice of atoms. So a state with several holes may lie lower than any here, by some tenths of an eV or more, which would move or add levels on the valence band's side."]}, "run_times": ["HSE06 single point, with a search for lower states, in our DFT code, 2 runs (128 atoms): 197 to 348 s each on 8 vCPUs (AMD EPYC, Intel Xeon).", "HSE06 relaxation, with a search for lower states, in our DFT code, 6 runs (128 atoms): 89 to 1,802 s each on 8 vCPUs (AMD EPYC, Intel Xeon).", "HSE06 band edges of the host in our DFT code (2 atoms): 5 s on 16 vCPUs (AMD EPYC).", "DD-RSH-CAM single point, with a search for lower states, in our DFT code, 2 runs (128 atoms): 164 to 286 s each on 8 vCPUs (Intel Xeon).", "DD-RSH-CAM relaxation, with a search for lower states, in our DFT code, 6 runs (128 atoms): 183 to 7,265 s each on 8 vCPUs (AMD EPYC, Intel Xeon).", "DD-RSH-CAM band edges of the host in our DFT code (2 atoms): 8 s on 16 vCPUs (AMD EPYC).", "HSE06 single point of a reference in our DFT code, 2 runs (2 to 12 atoms): 19 to 24 s each on 8 vCPUs (AMD EPYC).", "r²SCAN single point, with a search for lower states, in our DFT code, 4 runs (128 atoms): 63 to 296 s each on 8 vCPUs (Intel Xeon).", "r²SCAN single point of a reference in our DFT code, 2 runs (2 to 12 atoms): 3 s each on 8 vCPUs (AMD EPYC)."]}